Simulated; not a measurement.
{"formula": "HfPdSb", "space_group": "Pnma", "property": "plasma frequency and Fermi velocity", "method": {"name": "r²SCAN", "program": "The DFT code and BoltzTraP2 26.3.1", "known_error": "In our tests on 28 metals, its plasma frequencies missed the measured ones by 13% in the median and were mostly too high, most of all in the magnets Fe and FeSn, at 1.7 and 2.6 times the measured."}, "notes": ["BoltzTraP2 interpolated the bands from 2685 irreducible k-points. The sums over the Fermi surface are at 300 K, without spin–orbit coupling. The plasma frequency is Drude's, unscreened. All electrons are taken to have one mean free path λ, which isn't calculated. Correlations that make electrons heavier are left out."], "structure": {"cell": {"a": 6.642, "b": 4.393, "c": 7.951}, "sites": [["Hf", "4c", 0.0166, 0.25, 0.2078], ["Pd", "4c", 0.1662, 0.25, 0.5754], ["Sb", "4c", 0.2578, 0.25, 0.9]], "relaxed_in": "r²SCAN", "starting_structure": "a calculated one from the Materials Cloud three-dimensional crystals database, as copied in the data set Massive Atomic Diversity"}, "values": {"plasma_frequency_eV": 2.55, "rms_fermi_velocity_1e5_m_per_s": 3.97, "resistivity_times_mean_free_path_1e-16_ohm_m2": 31.9, "lowest_plasma_frequency_eV": 1.95, "highest_plasma_frequency_eV": 3.03, "resistivity_times_mean_free_path_along_best_axis_1e-16_ohm_m2": 23.0, "resistivity_times_mean_free_path_along_worst_axis_1e-16_ohm_m2": 48.2}, "ground_state": {"method": "r²SCAN", "program": "dft", "energy_above_hull_meV_per_atom": 117, "magnetic_order": "none"}, "notes_on_the_results": {"notes": ["The plasma frequency is 3.03 eV along a, 2.54 along c and 1.95 along b, with a root mean square of 2.55.", "The resistivity times λ is 23.0 × 10⁻¹⁶ Ω m² along a, 33.6 along c and 48.2 along b, with a harmonic mean of 31.9."]}, "run_times": {"this_property": ["r²SCAN single point with band energies, 10 runs (12 atoms, 200 k-points): from 11 s (bands at 69 k-points) to 62 s (bands at 1,343 k-points) on 16 vCPUs (AMD EPYC), summing to 4.7 min.", "BoltzTraP2, band interpolation and Boltzmann transport, 5 runs (12 atoms): from 2 s (6 bands, 168 irreducible k-points) to 37 s (6 bands, 2,685 irreducible k-points) on 4 vCPUs (AMD EPYC), summing to 50 s.", "Together these used 79 vCPU-minutes."]}}